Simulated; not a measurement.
{"formula": "ScHfZn2", "space_group": "P4/mmm", "property": "electric field gradients and quadrupole couplings", "method": {"name": "r²SCAN", "program": "dft", "known_error": "In our tests on 74 crystals, none a known magnet or with a U, 83 quadrupole couplings lay typically 10% from the measured ones, but small ones can be far off, and in four salts with nearly degenerate d orbitals Fe's Mössbauer splittings were mostly 1.6 to 3 times too large."}, "notes": ["The gradients are for atoms at rest. Vzz is the tensor's principal value of largest size. A coupling is the size of eQVzz/h, for the isotope's tabulated quadrupole moment Q (Stone, IAEA, INDC(NDS)-0833, 2021).", "Spin–orbit coupling is left out, which can move the gradients at and beside Hf. In our tests it moved some heavy elements' by next to nothing, and Bi's in Bi₂Se₃ by over half.", "The gradients are those of the magnetic state, whose order, uneven filling of the orbitals or slight distortion can give a site a gradient or an asymmetry that the structure's symmetry forbids. Where it makes a site's atoms differ, the largest is given. An NQR line leaves out the hyperfine field of that order, which would split it."], "caution": "Some of these results are doubtful; see the notes after them.", "structure": {"cell": {"a": 3.279, "c": 6.702}, "sites": [["Sc", "1a", 0, 0, 0], ["Hf", "1b", 0, 0, 0.5], ["Zn", "2h", 0.5, 0.5, 0.2498]], "relaxed_in": "r²SCAN", "starting_structure": "a calculated one from the Alexandria database"}, "values": {"sites": {"Sc": {"Vzz_1e21_V_per_m2": -1.15, "asymmetry": 0.01, "Vzz_axis": "along c", "isotope": "45Sc", "quadrupole_coupling_size_MHz": 6.1, "highest_NQR_line_MHz": 1.31}, "Hf": {"Vzz_1e21_V_per_m2": 5.47, "asymmetry": 0.35, "isotope": "177Hf", "quadrupole_coupling_size_MHz": 446, "highest_NQR_line_MHz": 94.3}, "Zn": {"Vzz_1e21_V_per_m2": 0.28, "asymmetry": 0.78, "isotope": "67Zn", "quadrupole_coupling_size_MHz": 0.822, "highest_NQR_line_MHz": 0.225}}}, "ground_state": {"method": "r²SCAN", "program": "dft", "energy_above_hull_meV_per_atom": 18, "magnetic_order": "antiferromagnetic"}, "notes_on_the_results": {"notes": ["At Hf and Zn, a coarser mesh of k-points may change the gradient by up to a quarter, or by 0.04 × 10²¹ V/m² where it is small.", "The remaining notes are on the crystal's structure and ground state.", "Each spin is spread over several atoms or lies between them. The spin density's absolute value adds up to 0.46 μB per formula unit, and the moments within atomic spheres, without their signs, to 0.24. The state that counts as parallel spins has a net moment of 0.30 μB per formula unit. DFT often gives a metal weak moments that the real one lacks, so this one's may not be real."]}, "run_times": {"this_property": ["r²SCAN single point with electric field gradients, 2 runs (8 atoms, spin-polarised): 2.8 min (1,274 k-points) and 7.5 min (2,754 k-points) on 4 vCPUs (Intel Xeon)."]}}